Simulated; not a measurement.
{"formula": "Zn2Mo3O8", "space_group": "P6_3mc", "property": "an insulator's quasiparticle gap, as photoemission measures it", "method": {"name": "G₀W₀, starting from the crystal as relaxed in r²SCAN+U (U = 2.7 eV on Mo)", "program": "dft", "settings": {"start": "HSE06"}, "as_run": ["G₀W₀ from HSE06, by the DFT code, on the structure that r²SCAN+U relaxed in the DFT code, with the screening's full dependence on frequency and without spin–orbit coupling or phonons."], "by_quantity": ["band gap, least direct gap: G₀W₀ from HSE06"], "in_general": "One step of many-body perturbation theory corrects a starting functional's band edges for screened exchange and correlation. Excitons, phonons and spin–orbit coupling, which usually lower absorption edges, are left out. Started from r²SCAN it averaged 0.1 eV above 24 simple solids' measured gaps, and started from HSE06 0.3, scattering by 0.2. From r²SCAN, shallow filled d levels left gaps too narrow, by 1.4 eV in CuCl and 0.5 in ZnO, probably partly because our basis is incomplete. The DFT code calculates the quasiparticle levels. Our own scripts extrapolate them in plane waves and k-points, interpolate the corrections onto the crystal's denser bands, and for heavy atoms may estimate spin–orbit coupling from its effect in r²SCAN."}, "caution": "Some of these results are doubtful; see the notes after them.", "structure": {"cell": {"a": 5.773, "c": 9.91}, "sites": [["Zn", "2b", "1/3", "2/3", 0], ["Zn", "2b", "1/3", "2/3", 0.4318], ["Mo", "6c", 0.1454, 0.8546, 0.6982], ["O", "2a", 0, 0, 0.0554], ["O", "2b", "1/3", "2/3", 0.8039], ["O", "6c", 0.1669, 0.8331, 0.3146], ["O", "6c", 0.4882, 0.5118, 0.5831]], "relaxed_in": "r²SCAN+U (U = 2.7 eV on Mo)", "starting_structure": "a measured one from the Crystallography Open Database"}, "values": {"band_gap_by_G₀W₀_from_HSE06_in_eV": 3.31, "least_direct_gap_by_G₀W₀_from_HSE06_in_eV": 3.33, "excess_of_the_least_direct_gap_over_the_band_gap_by_G₀W₀_from_HSE06_in_eV": 0.02}, "notes_on_the_results": {"notes": ["G₀W₀ from HSE06, by the DFT code, on the structure that r²SCAN+U relaxed in the DFT code, with the screening's full dependence on frequency and without spin–orbit coupling or phonons.", "Band gap by G₀W₀: 3.31 eV, indirect, from a point near k = (0.38, 0.19, 0) to M. At their nearest, the two edges' k-points lie 0.21 Å⁻¹ apart. The least direct gap is 3.33 eV, at M. Other k-points, in another valley or along a flat band, lie so near an edge in energy that whether the gap is direct is too close to tell. Taken at face value, the valence band is 0.03 eV lower at H than at a point near k = (0.38, 0.19, 0), and the conduction band is 0.02 eV higher at L than at M. Here k is in the reciprocal axes of the conventional cell.", "In HSE06, G₀W₀'s two edge states lie 2.91 eV apart. With bare exact exchange in place of HSE06's exchange and correlation they would lie 9.8 eV apart, so screening takes back 6.5 eV. The quasiparticles' weights Z are 0.79 at the top and 0.78 at the bottom.", "Convergence: 24 k-points, with the screening and the empty bands cut off at 100 eV, give an unconverged 3.29 eV. Extrapolating the mesh, from 8 and 24 points, changes that by −0.03 eV. Extrapolating the basis, by runs with harder PAW files and cutoffs of up to 260 eV on a coarser mesh, from r²SCAN, and by a remainder that is fitted to higher cutoffs in small cells, changes it by +0.04 eV. An edge lies between the mesh's points, where the correction is interpolated. The numerical error is about ±0.06 eV, mostly from the basis."], "on_the_method": {"caveats": ["An edge lies between the mesh's points, where the correction is interpolated. The numerical error is about ±0.06 eV, mostly from the basis."], "uncertainty_of_the_calculation": {"band gap": "0.06 eV"}}}, "run_times": {"this_calculation": ["G₀W₀@HSE06 quasiparticle energies with their ground state (26 atoms, 2×2×2 k-mesh, 764 bands, 100 eV screening cutoff): 88 s on 4 vCPUs (AMD EPYC).", "G₀W₀@HSE06 quasiparticle energies with their ground state (26 atoms, 24 k-points, 764 bands, 100 eV screening cutoff): 2.4 min on 16 vCPUs (AMD EPYC).", "G₀W₀@r²SCAN quasiparticle energies with their ground state, 3 runs (26 atoms, 4 k-points): from 20 s (764 bands, 100 eV screening cutoff) to 77 s (1,507 bands, 165 eV screening cutoff) on 4 vCPUs (AMD EPYC), summing to 2.2 min.", "G₀W₀@r²SCAN quasiparticle energies with their ground state (26 atoms, 4 k-points, 2,853 bands, 260 eV screening cutoff): 88 s on 16 vCPUs (AMD EPYC).", "r²SCAN+U single point with band energies (26 atoms, 196 k-points, bands at 4 k-points): 35 s on 4 vCPUs (Intel Xeon 6975P-C).", "r²SCAN single point, 2 runs (26 atoms): 19 s (48 k-points) and 20 s (196 k-points) on 4 vCPUs.", "r²SCAN single point with band energies (26 atoms, 48 k-points, bands at 50 k-points): 18 s on 16 vCPUs (AMD EPYC).", "r²SCAN single point with band energies, 2 runs (26 atoms, 48 k-points): 16 s (bands at 5 k-points) and 24 s (bands at 24 k-points) on 4 vCPUs.", "r²SCAN+SOC single point with band energies (26 atoms, 48 k-points, with a search for the band edges over many further k-points): 26 s on 16 vCPUs (Intel Xeon).", "Together these used 95 vCPU-minutes."]}}